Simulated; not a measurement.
{"formula": "Sc4RuIr", "space_group": "P4/mmm", "property": "Mössbauer parameters", "of": {"nucleus": "99Ru"}, "method": {"name": "r²SCAN", "program": "dft", "known_error": "In our tests its isomer shifts missed 11 measured ones by 0.06 mm/s on average, of a range of 1.9."}, "notes": ["The parameters are for atoms at rest. Velocities are for the γ ray of 89.4 keV. The coupling is eQVzz, for the excited level's tabulated quadrupole moment Q of +231 mb (Stone, IAEA, INDC(NDS)-0833, 2021).", "The hyperfine field rests on the calculated magnetic order, leaves out its orbital and dipolar parts, which can be as large, and isn't given as a value. In our tests on two oxides, with parallel spins, it was 0.9 and 2.9 times the measured one.", "The isomer shift is against Ru metal, from the density at the nucleus by a straight line that is fitted to the measured shifts of 11 sites. Four of those are complex ions, which we calculated in salts of our own choice. We haven't compared this nucleus's calculated couplings with measured ones.", "Spin–orbit coupling is left out, which can move the gradients at and beside Ir. In our tests it moved some heavy elements' by next to nothing, and Bi's in Bi₂Se₃ by over half.", "The gradients are those of the magnetic state, whose order, uneven filling of the orbitals or slight distortion can give a site a gradient or an asymmetry that the structure's symmetry forbids."], "caution": "The crystal's structure or ground state is in some doubt; see the notes after the results.", "values": {"sites": {"Ru": {"isomer_shift_mm_per_s": 0.08, "quadrupole_coupling_mm_per_s": 0.77, "Vzz_1e21_V_per_m2": 9.88, "asymmetry": 0, "Vzz_axis": "along c", "contact_hyperfine_field_T": null}}}, "structure": {"cell": {"a": 3.191, "c": 11.944}, "sites": [["Sc", "2g", 0, 0, 0.366], ["Sc", "2h", 0.5, 0.5, 0.1283], ["Ru", "1a", 0, 0, 0], ["Ir", "1d", 0.5, 0.5, 0.5]], "relaxed_in": "r²SCAN", "starting_structure": "a calculated one from the Alexandria database"}, "ground_state": {"method": "r²SCAN", "program": "dft", "energy_above_hull_meV_per_atom": 80, "magnetic_order": "ferromagnetic", "kind_of_order_is_decided_in_this_method": false}, "notes_on_the_results": {"notes": ["At Ru the calculation gives a contact hyperfine field of +0.6 T, counted as positive along the crystal's net spin moment.", "By Löwdin's projections, Ru's d orbitals hold 7.57 electrons, and dxy + dx²−y² − (dxz + dyz)/2 − dz² is −0.09, with z along the axis of Vzz. These counts move charge from anions to cations, so they compare only between sites with like neighbours, and to about 0.03 electron. A positive imbalance makes Vzz more positive, but uneven p orbitals, which aren't counted, often outweigh it.", "The remaining notes are on the crystal's structure and ground state.", "DFT often gives a metal weak moments that the real one lacks, so this one's may not be real."]}, "run_times": {"this_property": ["r²SCAN single point with electric field gradients, 2 runs (6 atoms, spin-polarised): 20 s (1,536 k-points) and 45 s (3,240 k-points) on 16 vCPUs (AMD EPYC).", "r²SCAN single point (6 atoms, 726 k-points, spin-polarised): 53 s on 4 vCPUs (AMD EPYC).", "Together these used 21 vCPU-minutes."]}}